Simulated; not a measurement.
{"formula": "Ag2GeTeS2", "space_group": "Imm2", "property": "self-trapping of a carrier as a small polaron", "of": {"carrier": "hole"}, "method": {"name": "r²SCAN+rVV10 supercell at one k-point, searched from several distortions in PBEsol, with the carrier's self-interaction avoided by taking its energy from an orbital of the distorted, neutral cell and its forces from a run with a twentieth of it", "program": "VASP 6.6.1, with our DFT code for the permittivities", "known_error": "In 34 cases in oxides and halides, of which only three were free holes, it agreed with measurement on whether a carrier traps itself."}, "notes": ["A starting distortion around a single atom was calculated for Ag, S and Te, and for no other element.", "The values leave out spin–orbit coupling.", "The remaining notes are on the crystal's structure and ground state.", "r²SCAN+rVV10 puts Cu's and Ag's filled d levels too high, so such a compound's gap is typically 0.6 to 1.1 eV too narrow, and can close."], "values": {"trapping_energy_eV": 0.0}, "structure": {"cell": {"a": 4.113, "b": 11.938, "c": 6.065}, "sites": [["Ag", "4d", 0, 0.3204, 0], ["Ge", "2a", 0, 0, 0.0779], ["Te", "2b", 0, 0.5, 0.3006], ["S", "4d", 0, 0.1577, 0.2643]], "relaxed_in": "r²SCAN+rVV10", "starting_structure": "a calculated one, made by putting other elements into a structure from the Materials Project or the Crystallography Open Database and relaxing it with the learned potential PET-OMat"}, "ground_state": {"method": "r²SCAN+rVV10", "program": "our DFT code", "energy_above_hull_meV_per_atom": 37, "magnetic_order": "none"}, "notes_on_the_results": {"notes": ["The supercell has 48 atoms, and its images lie 10.2 Å apart. In that cell, at one mean-value k-point, away from Γ, VASP relaxed six starting distortions with PBEsol, in which none bound the hole, and then the likeliest of them with r²SCAN+rVV10. In r²SCAN+rVV10, at that k-point, the undistorted cell's highest filled orbital is 51% on Ag, 41% on S and 6% on Te, counting only what lies within spheres about the atoms.", "No self-trapped hole was found. From the likeliest starting structure it spread too far to count as localised in both functionals, even when the forces that it exerts on the atoms were artificially increased. So the trapping energy is given as 0. A large polaron, wider than the cell, isn't ruled out."]}, "run_times": {"this_property": ["Our DFT code, r²SCAN single point, 2 runs (6 atoms): 9 s (64 k-points) and 15 s (240 k-points) on 4 vCPUs (AMD EPYC).", "Our DFT code, r²SCAN single point with band energies, 2 runs (6 atoms, 144 k-points): 9 s (bands at 4 k-points) and 29 s (bands at 162 k-points) on 4 vCPUs (AMD EPYC).", "Our DFT code, r²SCAN DFPT permittivity and Born charges with their ground state (6 atoms, 48 k-points): 1.7 min on 4 vCPUs (AMD EPYC).", "Our DFT code, r²SCAN DFPT Γ-point phonons with their ground state (6 atoms, 48 k-points): 5.9 min on 4 vCPUs (AMD EPYC 9R45)."]}}